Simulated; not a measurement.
{"formula": "Ba3AcMn2O8", "space_group": "Amm2", "property": "plasma frequency and Fermi velocity", "method": {"name": "r²SCAN+U (U = 1.7 eV on Mn)", "program": "The DFT code and BoltzTraP2 26.3.1", "known_error": "In our tests on 28 metals, its plasma frequencies missed the measured ones by 13% in the median and were mostly too high, most of all in the magnets Fe and FeSn, at 1.7 and 2.6 times the measured."}, "notes": ["BoltzTraP2 interpolated the bands from 8333 irreducible k-points. The sums over the Fermi surface are at 300 K, without spin–orbit coupling. The plasma frequency is Drude's, unscreened. All electrons are taken to have one mean free path λ, which isn't calculated. Correlations that make electrons heavier are left out.", "These figures depend on the U, and this method can leave a real Mott insulator metallic.", "These are the figures of the magnetic order that is given, and can change much with that order.", "The remaining notes are on the crystal's structure and ground state.", "r²SCAN+U can choose the wrong magnetic order, or give one to a crystal that really has none."], "caution": "Some of these results are doubtful; see the notes after them.", "structure": {"cell": {"a": 5.658, "b": 5.657, "c": 12.977}, "sites": [["Ba", "2a", 0, 0, 0], ["Ba", "2a", 0, 0, 0.2854], ["Ba", "2b", 0.5, 0, 0.4947], ["Mn", "2a", 0, 0, 0.6397], ["Mn", "2b", 0.5, 0, 0.1386], ["Ac", "2b", 0.5, 0, 0.7765], ["O", "2a", 0, 0, 0.4927], ["O", "2a", 0, 0, 0.7927], ["O", "2b", 0.5, 0, 0.2896], ["O", "2b", 0.5, 0, 0.9816], ["O", "8f", 0.2569, 0.2451, 0.6442]], "relaxed_in": "r²SCAN+U (U = 1.7 eV on Mn)", "starting_structure": "a guess, made by putting other elements into another crystal's structure, and relaxing or resizing it with learned potentials"}, "values": {"plasma_frequency_eV": 2.27, "rms_fermi_velocity_1e5_m_per_s": 8.4, "resistivity_times_mean_free_path_1e-16_ohm_m2": 80.1, "lowest_plasma_frequency_eV": 0.04, "highest_plasma_frequency_eV": 2.88, "resistivity_times_mean_free_path_along_best_axis_1e-16_ohm_m2": 49.7, "resistivity_times_mean_free_path_along_worst_axis_1e-16_ohm_m2": null, "spin_polarisation_of_current_percent": 100}, "ground_state": {"method": "r²SCAN+U", "program": "dft", "energy_above_hull_meV_per_atom": 0, "magnetic_order": "ferromagnetic", "kind_of_order_is_decided_in_this_method": false}, "notes_on_the_results": {"notes": ["The plasma frequency is 2.88 eV along b, 2.68 along a and 0.04 along c, with a root mean square of 2.27.", "The resistivity times λ is 49.7 × 10⁻¹⁶ Ω m² along b, 57.7 along a and over 100000 along c, with a harmonic mean of 80.1. A product of over 999 isn't given as a value, since it is only rough, and the k-mesh's noise can make it far too low.", "The mean plasma frequency is 2.27 eV for the majority spin and 0.00 eV for the minority spin, which add in squares. In these sums the two spins have 0.04 and 0.00 states per eV and atom. With one relaxation time, the current's spin polarisation is 100%, in favour of the majority spin.", "A plasma frequency under 0.2 eV may be mostly the k-mesh's noise.", "The remaining notes are on the crystal's structure and ground state.", "The magnetic order is undecided, since the lowest states are too close to rank with confidence.", "The crystal comes out as a metal with its U, which suits insulators: a U favours moments, and an order of charges or orbitals that would open a gap can be missed."]}, "run_times": {"this_property": ["r²SCAN+U single point with band energies, 27 runs (14 atoms, 420 k-points, spin-polarised): from 50 s (bands at 170 k-points) to 7.2 min (bands at 625 k-points) on 16 vCPUs, summing to 94 min.", "BoltzTraP2, band interpolation and Boltzmann transport, 5 runs (14 atoms, 2 bands): from 2 s (170 irreducible k-points) to 57 s (3,128 irreducible k-points) on 4 vCPUs (Intel Xeon), summing to 72 s.", "BoltzTraP2, band interpolation and Boltzmann transport (14 atoms, 2 bands, 8,333 irreducible k-points): 3.5 min on 32 vCPUs (Intel Xeon).", "Together these used 27 vCPU-hours."]}}